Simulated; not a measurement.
{"formula": "Hf2TaAlB8", "space_group": "P6/mmm", "property": "plasma frequency and Fermi velocity", "method": {"name": "r²SCAN", "program": "The DFT code and BoltzTraP2 26.3.1", "known_error": "In our tests on 28 metals, its plasma frequencies missed the measured ones by 13% in the median and were mostly too high, most of all in the magnets Fe and FeSn, at 1.7 and 2.6 times the measured."}, "notes": ["BoltzTraP2 interpolated the bands from 1014 irreducible k-points. The sums over the Fermi surface are at 300 K, without spin–orbit coupling. The plasma frequency is Drude's, unscreened. All electrons are taken to have one mean free path λ, which isn't calculated. Correlations that make electrons heavier are left out."], "structure": {"cell": {"a": 3.084, "c": 13.627}, "sites": [["Hf", "2e", 0, 0, 0.2473], ["Ta", "1a", 0, 0, 0], ["Al", "1b", 0, 0, 0.5], ["B", "4h", "1/3", "2/3", 0.1216], ["B", "4h", "1/3", "2/3", 0.382]], "relaxed_in": "r²SCAN", "starting_structure": "a calculated one, made by putting other elements into a structure from the Materials Project or the Crystallography Open Database and relaxing it with the learned potential PET-OMat"}, "values": {"plasma_frequency_eV": 4.58, "rms_fermi_velocity_1e5_m_per_s": 6.68, "resistivity_times_mean_free_path_1e-16_ohm_m2": 17.1, "lowest_plasma_frequency_eV": 4.21, "highest_plasma_frequency_eV": 4.76, "resistivity_times_mean_free_path_along_best_axis_1e-16_ohm_m2": 14.9, "resistivity_times_mean_free_path_along_worst_axis_1e-16_ohm_m2": 24.4}, "ground_state": {"method": "r²SCAN", "program": "dft", "energy_above_hull_meV_per_atom": 58, "magnetic_order": "none"}, "notes_on_the_results": {"notes": ["The plasma frequency is 4.76 eV in the ab plane and 4.21 along c, with a root mean square of 4.58. On their own k-mesh, these sums have 0.17 states per eV and atom at the Fermi level.", "The resistivity times λ is 14.9 × 10⁻¹⁶ Ω m² in the ab plane and 24.4 along c, with a harmonic mean of 17.1."]}, "run_times": {"this_property": ["r²SCAN single point with band energies (12 atoms, 507 k-points, bands at 81 k-points): 13 s on 4 vCPUs (AMD EPYC).", "r²SCAN single point with band energies, 6 runs (12 atoms, 507 k-points): from 7 s (bands at 144 k-points) to 15 s (bands at 1,014 k-points) on 16 vCPUs (AMD EPYC), summing to 69 s.", "BoltzTraP2, band interpolation and Boltzmann transport, 4 runs (12 atoms, 5 bands): from 10 s (144 irreducible k-points) to 19 s (1,014 irreducible k-points) on 4 vCPUs (AMD EPYC), summing to 50 s.", "Together these used 23 vCPU-minutes."]}}